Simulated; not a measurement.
{"formula": "MgIn15Bi4", "space_group": "P4/mmm", "property": "relaxed structure and formation energy", "method": {"name": "r²SCAN+rVV10", "program": "dft"}, "notes": ["The hull is built from a list of measured and predicted phases of these elements, in the same method. Most of those were relaxed by a learned potential and then loosely by DFT, which in a few left the potential's cell as it was.", "Without spin–orbit coupling, which lowers free atoms of Tl, Pb, Bi and Po, the cohesive energy is too high.", "The states at the Fermi level are averaged over about 0.1 eV.", "A label such as In1 counts that element's sites, in the structure's order.", "The formation energy is relative to hcp Mg, fcc In and rhombohedral Bi.", "Our list of phases has no other structure of this formula, so none was compared."], "caution": "Some of these results are doubtful; see the notes after them.", "values": {"formation_energy_eV_per_atom": 0.012, "energy_above_hull_meV_per_atom": null, "cohesive_energy_eV_per_atom": 2.57, "band_gap_eV": 0.0, "states_at_fermi_level_per_eV_per_atom": 0.42, "unenhanced_sommerfeld_coefficient_mJ_per_K2_per_mol_of_atoms": 0.99, "density_g_per_cm3": 7.88, "volume_Å3_per_atom": 27.21, "magnetic_order": "none", "formation_energy_with_spin_orbit_eV_per_atom": 0.007, "band_gap_with_spin_orbit_eV": 0.0, "states_at_fermi_level_with_spin_orbit_per_eV_per_atom": 0.44, "dimensions_of_bonding": 3, "is_polar": false, "nearest_neighbours_Å": {"In–In": 3.13, "Mg–In": 3.13, "In–Bi": 3.22}, "neighbours": {"Mg": "12 In (4 at 3.13 and 8 at 3.26 Å) [cuboctahedron]", "In1": "4 Mg at 3.13 Å and 8 In at 3.26 Å [cuboctahedron]", "In2": "4 In at 3.13 Å and 4 Bi at 3.37 Å", "In3": "4 In at 3.27 Å and 4 Bi at 3.28 Å", "In4": "4 Bi at 3.22 Å and 4 In at 3.29 Å", "In5": "8 In (4 at 3.13, 2 at 3.26 and 2 at 3.27 Å) and 2 Mg at 3.26 Å", "In6": "6 In (4 at 3.13 and 2 at 3.29 Å) and 2 Bi at 3.26 Å", "Bi1": "8 In (4 at 3.26 and 4 at 3.28 Å)", "Bi2": "8 In (4 at 3.22 and 4 at 3.37 Å)"}, "lowest_mixture_of_other_formulas": null, "energy_above_that_mixture_meV_per_atom": null}, "structure": {"cell": {"a": 4.425, "c": 27.785}, "sites": [["Mg", "1a", 0, 0, 0], ["In", "1c", 0.5, 0.5, 0], ["In", "2e", 0, 0.5, 0.5], ["In", "2h", 0.5, 0.5, 0.1729], ["In", "2h", 0.5, 0.5, 0.3818], ["In", "4i", 0, 0.5, 0.0862], ["In", "4i", 0, 0.5, 0.2941], ["Bi", "2g", 0, 0, 0.2082], ["Bi", "2g", 0, 0, 0.4084]], "relaxed_in": "r²SCAN+rVV10", "before_relaxation": {"source": "a calculated one from the Alexandria database", "space_group": "P4/mmm", "cell": {"a": 4.75, "c": 25.098}, "sites": [["Mg", "1a", 0, 0, 0], ["In", "1c", 0.5, 0.5, 0], ["In", "2e", 0, 0.5, 0.5], ["In", "2h", 0.5, 0.5, 0.1948], ["In", "2h", 0.5, 0.5, 0.3961], ["In", "4i", 0, 0.5, 0.0917], ["In", "4i", 0, 0.5, 0.2948], ["Bi", "2g", 0, 0, 0.1898], ["Bi", "2g", 0, 0, 0.3978]]}}, "notes_on_the_results": {"notes": ["DFT reaches this structure both by itself and after a learned potential has taken the relaxation's first steps. No distortion of lower symmetry was looked for, except any that an order of spins or orbitals brings, so the crystal may be unstable against one.", "The values with spin–orbit coupling rest on a further run, with no atom moved. All the others leave it out. The coupling's change in the states at the Fermi level is only rough, above all near a band's edge, since its tetrahedra aren't corrected for the bands' curvature.", "The crystal's relaxation moved far from the starting structure.", "No lower state came from starting with parallel or opposed spins."], "on_the_method": {"known_error": "On compounds with a large volume per atom in our tests, it missed measured formation enthalpies by 0.06 eV per atom and volumes by 1.7% on average. Its competing phases and elements may have used any of our builds. Put on one zero, their energies agreed within 0.13 meV per atom in nine of ten, but about one magnetic run in fifty ended in another state."}}, "run_times": {"relaxation_and_ground_state": ["The learned potential PET-MAD, first guess at the structure, which DFT may not use (20 atoms): 15 s on 4 vCPUs (AMD EPYC).", "r²SCAN+rVV10 single point, 3 runs (20 atoms): from 22 s (64 k-points, light settings) to 47 s (25 k-points, spin-polarised) on 4 vCPUs (Intel Xeon), summing to 1.7 min.", "r²SCAN+rVV10 single point, 8 runs (light settings): from 6 s to 34 s (both of those: 20 atoms, 64 k-points, spin-polarised) on 16 vCPUs, summing to 2.8 min.", "r²SCAN+rVV10 relaxation, 4 runs (20 atoms): from 16 s (32 k-points, 4 steps) to 50 s (392 k-points, 8 steps) on 16 vCPUs, summing to 2.1 min.", "r²SCAN+rVV10 single point with band energies (20 atoms, 98 k-points, bands at 75 k-points): 27 s on 16 vCPUs (Intel Xeon).", "r²SCAN+rVV10 single point with density of states (20 atoms, 50 k-points, 400-point k-mesh for the density of states): 13 s on 16 vCPUs (AMD EPYC).", "r²SCAN+rVV10+SOC single point with density of states (20 atoms, 50 k-points, 400-point k-mesh for the density of states): 38 s on 16 vCPUs (AMD EPYC).", "Together these used 1.8 vCPU-hours."]}}